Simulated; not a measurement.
{"material": "amorphous Ca₇₀Zr₂₀La₁₀", "nominal_atomic_percent": {"Ca": 70.0, "La": 10.0, "Zr": 20.0}, "how_its_cells_were_made": "The learned potential PET-MAD-S 1.6 cooled 6 melts of about 100 atoms (starting temperature 1800 to 2300 K) at 20 to 25 K/ps, with its pressure corrected to DFT's, to 45% of their starting temperature, and then to 300 K in a few ps. VASP, in r²SCAN at one k-point, without spin, then relaxed each glass's atoms and volume at 0 K. So fast a quench leaves more disorder than a real glass has, and the composition may really crystallise or unmix.", "caution": "Some of these results are doubtful; see the notes after them.", "cell": "Number 1 of 6. One cell's values scatter about the glass's.", "atoms_in_the_cell": {"Ca": 70, "La": 10, "Zr": 20}, "structure": {"method": "A learned potential's quench, relaxed in r²SCAN by VASP.", "cubic_cell_side_angstrom": 15.675, "positions_angstrom": {"Ca": [[5.84, 11.37, 15.34], [11.87, 12.88, 3.37], [12.57, 14.38, 12.47], [0.24, 1.51, 7.2], [12.26, 0.79, 5.89], [3.37, 13.91, 10.95], [12.17, 3.02, 2.44], [15.65, 12.95, 1.8], [4.7, 7.88, 6.4], [7.12, 3.11, 2.35], [15.63, 0.0, 13.74], [1.96, 10.62, 5.22], [9.62, 3.63, 5.06], [2.16, 7.83, 9.77], [15.65, 14.57, 9.89], [9.1, 1.12, 8.03], [12.34, 13.65, 8.51], [14.1, 9.85, 3.59], [3.79, 0.72, 13.65], [12.85, 15.57, 0.65], [3.82, 10.98, 8.69], [3.99, 1.49, 8.0], [3.74, 13.43, 2.99], [11.88, 4.41, 7.75], [2.29, 4.88, 6.24], [14.81, 13.28, 5.77], [2.77, 13.12, 14.71], [4.25, 4.87, 9.58], [8.07, 12.47, 2.36], [15.64, 11.44, 12.69], [9.62, 0.34, 2.98], [5.27, 9.67, 3.06], [4.45, 5.98, 2.71], [12.06, 4.94, 11.47], [1.31, 7.45, 3.32], [14.41, 4.34, 5.05], [10.79, 9.18, 1.59], [15.03, 9.11, 0.04], [15.14, 7.74, 6.78], [3.65, 10.08, 12.52], [4.17, 3.51, 0.31], [6.35, 14.11, 8.72], [1.94, 0.6, 1.02], [15.43, 10.9, 8.79], [8.66, 4.38, 9.69], [6.07, 15.61, 0.97], [7.64, 6.76, 3.79], [9.64, 14.55, 15.06], [6.18, 1.75, 10.84], [12.07, 10.85, 11.11], [11.66, 7.02, 4.83], [8.69, 7.03, 7.32], [9.47, 13.5, 6.17], [5.98, 11.85, 5.84], [2.35, 10.13, 1.05], [9.24, 10.73, 14.0], [8.86, 10.6, 8.56], [12.79, 1.49, 9.99], [2.74, 14.11, 6.71], [15.29, 4.7, 9.21], [1.05, 3.91, 2.24], [6.66, 14.5, 13.08], [12.65, 11.87, 15.27], [9.44, 13.79, 10.7], [9.07, 9.91, 4.77], [15.19, 0.77, 3.56], [6.46, 0.05, 5.12], [6.68, 11.31, 11.38], [6.14, 4.04, 6.24], [6.02, 7.93, 10.03]], "La": [[13.85, 6.12, 1.46], [11.98, 7.96, 8.8], [3.39, 1.82, 4.26], [9.7, 5.45, 1.3], [1.8, 2.14, 11.03], [9.53, 1.52, 12.32], [14.54, 7.67, 11.22], [12.15, 10.41, 6.79], [12.34, 8.02, 13.89], [9.49, 7.73, 11.34]], "Zr": [[14.8, 5.73, 14.02], [6.74, 8.09, 13.47], [7.0, 2.67, 14.2], [1.39, 8.09, 13.44], [9.28, 4.54, 13.62], [6.68, 5.67, 15.27], [9.36, 7.36, 14.6], [4.14, 6.47, 13.23], [11.99, 4.71, 14.84], [9.89, 2.35, 15.55], [4.08, 3.62, 12.59], [1.33, 3.34, 14.26], [12.16, 2.02, 13.52], [6.7, 5.17, 12.26], [1.93, 6.17, 15.41], [1.42, 5.41, 12.19], [14.72, 3.02, 12.5], [14.33, 2.93, 15.53], [4.51, 8.12, 15.51], [7.37, 8.43, 0.74]]}}, "density": {"method": "The volume that VASP's r²SCAN gave after the learned potential's quench.", "known_error": "Against 31 measured amorphous metals it was 3% high on average, and its root-mean-square error in a change was 9%.", "g_per_cm3": 2.6}, "resistivity": {"method": "Calculated by the Kubo–Greenwood formula, in r²SCAN without spin, by our plane-wave PAW DFT code, at 500 eV on a shifted 3×3×3 mesh. The formula's delta function is broadened to a half-width of 0.1 eV at 1/e of its height. The conductivity is averaged over the axes. The structure is VASP's relaxed one, with no thermal motion, so the temperature enters only by the Fermi function. Spin–orbit coupling, localisation beyond the cell, and a real sample's impurities, voids and surfaces are left out.", "known_error": "It narrowly missed our bar on 93 measured amorphous metals with under 40% of Mn, Fe and Co. It was about 10% low on average, and the root-mean-square error of the logarithm was 26% (32% among films), against 53% for one constant. By a split made afterwards, the 71 that are based on transition metals give 21% against 28%, with 83% of clearly different pairs in the right order, where our bar is 85%. All ten that measure over 300 µΩ cm came out at 0.4 to 0.7 of that. Only one of the 93 held nitrogen, and none was a boride or phosphide of an early transition metal.", "cautions": ["Some of these results are doubtful; see the notes after them."], "at_300_k_microohm_cm": 136.0, "at_other_broadenings_microohm_cm": {"0.05 eV": 134.0, "0.2 eV": 141.0, "0.4 eV": 163.0}, "notes_on_the_results": {"cautions": ["In this cell, Bragg reflections are stronger than in most of our glasses, and such partial order can lower the resistivity.", "Among the checked alloys that were calculated at 100 to 200 µΩ cm, one constant did as well as this method (22%), so a small difference from another such alloy may not be real."]}}, "density_of_states": {"method": "Our sums over the same levels, in r²SCAN without spin, by our plane-wave PAW DFT code, each broadened by exp(−x²/s²) with s = 0.15 eV, and counting both spins.", "known_error": "It wasn't checked against measurements. A measured Sommerfeld coefficient is larger than the bare one, by the electrons' coupling to vibrations and spins.", "at_the_fermi_level_per_ev_and_atom": 1.2}, "notes_on_the_results": {"caution": ["Some or all of this alloy's cells have partly unmixed, into domains about as wide as a cell. So the values can depend on the cell's size, and needn't be a uniform glass's."]}, "run_times": ["r²SCAN ground state and Kubo–Greenwood sums in our DFT code (100 atoms): 450 s on 60 vCPUs (Intel Xeon)."]}